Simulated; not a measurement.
{"formula": "C14H11Cl2N", "space_group": "P2_1", "property": "refractive index and optical absorption", "method": {"name": "r²SCAN+rVV10 by independent particles, moved to HSE06's gap, without excitons, local fields, phonons or spin–orbit coupling", "program": "dft", "known_error": "In our tests on three crystals of molecules or rare-gas atoms the refractive index was 6 to 9% too high, partly because their relaxed cells are denser than the measured ones."}, "notes": ["Local fields, which are strong in a molecule or a molecular ion, would lower the index most along its bonds, and can halve the birefringence.", "The onsets rest on HSE06's gap, which is too narrow in such crystals, and leave out excitons, which lower a real edge and so take back much of that error, or reverse it. In our two tests, that gap lay 0.3 and 0.4 eV above the measured edge of absorption.", "Coordinates of k are in the reciprocal axes of the conventional cell.", "The remaining notes are on the crystal's structure and ground state.", "In a crystal of molecules, the gap in r²SCAN+rVV10 was typically 35 to 45% narrower than by G₀W₀ in our tests."], "structure": {"cell": {"a": 9.984, "b": 4.656, "c": 12.555, "beta": 97.47}, "sites": [["C", "2a", 0.0137, 0, 0.248], ["C", "2a", 0.0864, 0.7108, 0.7951], ["C", "2a", 0.1006, 0.7975, 0.903], ["C", "2a", 0.1784, 0.6556, 0.2377], ["C", "2a", 0.1751, 0.5367, 0.3401], ["C", "2a", 0.1717, 0.8425, 0.7292], ["C", "2a", 0.1946, 1.0008, 0.9435], ["C", "2a", 0.2722, 0.3407, 0.3823], ["C", "2a", 0.279, 0.5611, 0.1785], ["C", "2a", 0.2693, 0.0416, 0.768], ["C", "2a", 0.2798, 0.1174, 0.8756], ["C", "2a", 0.3759, 0.3649, 0.2213], ["C", "2a", 0.3754, 0.2529, 0.3243], ["C", "2a", 0.4798, 0.0407, 0.3704], ["H", "2a", 0.0247, 0.9735, 0.3351], ["H", "2a", 0.0348, 0.7022, 0.9556], ["H", "2a", 0.0937, 0.59, 0.3859], ["H", "2a", 0.202, 0.0663, 0.0269], ["H", "2a", 0.267, 0.2507, 0.4615], ["H", "2a", 0.2816, 0.6462, 0.0985], ["H", "2a", 0.3357, 0.1336, 0.7156], ["H", "2a", 0.4537, 0.2977, 0.1738], ["H", "2a", 0.4383, 0.8228, 0.3665], ["H", "2a", 0.4335, 0.5435, 0.6742], ["H", "2a", 0.5157, 0.0873, 0.4546], ["N", "2a", 0.0856, 0.8575, 0.189], ["Cl", "2a", 0.1608, 0.7593, 0.593], ["Cl", "2a", 0.4024, 0.3632, 0.9253]], "relaxed_in": "r²SCAN+rVV10", "starting_structure": "a measured one from the Crystallography Open Database"}, "values": {"refractive_index_at_long_wavelengths": 1.93, "electronic_permittivity": 3.74, "refractive_index_at_589_nm": 2.08, "refractive_index_at_589_nm_by_polarisation": {"along c": 1.96, "perpendicular to the bc plane": 2.13, "along b": 2.13}, "birefringence_at_long_wavelengths": 0.069, "birefringence_at_589_nm": 0.174, "abbe_number": 6.3, "onset_of_direct_absorption_at_1_per_μm_eV": 3.06, "onset_above_band_gap_eV": 0.0, "onset_of_direct_absorption_at_10_per_μm_eV": 3.06, "direct_absorption_at_589_nm_per_μm": 0, "efficiency_of_an_ideal_solar_cell_0.5_μm_thick_by_direct_absorption_percent": 4.0}, "ground_state": {"method": "r²SCAN+rVV10", "program": "dft", "energy_above_hull_meV_per_atom": 238, "magnetic_order": "none"}, "notes_on_the_results": {"notes": ["Every transition is moved up by 0.65 eV, which makes the least direct gap 3.06 eV, as in HSE06. That is also its band gap.", "The transition across r²SCAN+rVV10's least direct gap, at the zone-boundary point k = (0.5, 0.5, −0.5), is allowed: its Kane energy 2|p|²/m is 1.67 eV, as a mean over polarisations. Several states lie at each end, and the Kane energy is summed over those at one end.", "Some polarisation reaches 1 per μm at 3.06 eV, and at 4.17 eV all of them do, a spread of 1.11 eV. The first polarisation lies along b and the last perpendicular to the ab plane, 90° apart.", "Up to 10 eV, the mean ε₂, smoothed by 0.1 eV, has 5 peaks, of which the lowest in energy and the most prominent are 4.6 at 3.2 eV, 2.3 at 4.5 eV, 3.0 at 6.5 eV and 1.3 at 7.5 eV.", "Sunlight (AM1.5G) offers 1.6 mA/cm² above the band gap of 3.06 eV, of which a film 500 nm thick on a mirror, with no reflection at its front, absorbs 1.6. With only the radiative loss of a perfect absorber with that gap, a film's efficiency would be 4.0%.", "The remaining notes are on the crystal's structure and ground state.", "Its volume ends 7% smaller than in the measured structure from which it began. The calculation leaves out thermal and zero-point expansion."]}, "run_times": {"this_property": ["HSE06 single point with band energies (56 atoms, 18 k-points, bands at 6 k-points): 30 s on 32 vCPUs (AMD EPYC).", "r²SCAN+rVV10 single point with independent-particle optics (56 atoms, 30 k-points, 224 bands, k·p interpolation between the k-points): 48 s on 16 vCPUs (AMD EPYC).", "r²SCAN+rVV10 single point with independent-particle optics (56 atoms, 30 k-points, 1 k-point for the optics, 73 empty bands): 42 s on 16 vCPUs (Intel Xeon).", "Together these used 40 vCPU-minutes."]}}